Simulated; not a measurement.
{"formula": "BaFeAtO6", "space_group": "P312", "property": "band gap", "method": {"name": "HSE06, without phonons or spin–orbit coupling, but for the values that name the coupling", "program": "dft", "known_error": "In our tests on 44 magnetic insulators of 3d metals, HSE06 missed the measured gap, mostly an edge of absorption, by 0.7 eV on average, and was usually too wide."}, "notes": ["Whether the gap is direct is judged in the zone of the magnetic cell, which is twice as large as the crystal's primitive cell and folds its bands.", "That is with the moments along c, and is only an estimate, since a magnet's band edges may be other states in the two methods.", "The remaining notes are on the crystal's structure and ground state.", "Nearly all the compounds of At from which the hull is built are copies of like elements' compounds, so a missing competing phase is likelier than usual.", "Spin–orbit coupling, left out unless a result names it, is strong in At. In our r²SCAN tests it raised four astatides' formation energies by 0.2 eV per At atom, lowered KAtF₄'s by as much, and narrowed the astatides' gaps by up to 0.9 eV.", "r²SCAN+U can choose the wrong magnetic order, or give one to a crystal that really has none."], "structure": {"cell": {"a": 5.367, "c": 5.781}, "sites": [["Ba", "1a", 0, 0, 0], ["Fe", "1d", "1/3", "2/3", 0.5], ["At", "1f", "2/3", "1/3", 0.5], ["O", "6l", 0.3876, 0.0047, 0.6963]], "relaxed_in": "r²SCAN+U (U = 2.5 eV on Fe)", "starting_structure": "a guess, made by putting other elements into another crystal's structure, with its cell estimated from like compounds, by learned potentials and a fit to DFT's volumes"}, "values": {"band_gap_eV": 2.01, "gap_type": "indirect", "least_direct_gap_eV": 2.05, "band_gap_with_spin_orbit_eV": 2.04, "sizes_of_the_largest_moments_within_atomic_spheres_μB": {"Fe": 4.05}}, "ground_state": {"method": "r²SCAN+U", "program": "dft", "energy_above_hull_meV_per_atom": 38, "band_gap_eV": 1.0, "band_gap_with_spin_orbit_eV": 1.03, "magnetic_order": "antiferromagnetic"}, "notes_on_the_results": {"notes": ["The gap with spin–orbit coupling is HSE06's, plus the 0.03 eV that the coupling adds to the gap in r²SCAN+U on this structure.", "The coupling changes the ground state's gap by at most a third, and on average narrows its direct gaps by under a third of the least one, so the bands are taken not to be inverted by it."]}, "run_times": {"this_property": ["HSE06 single point with band energies (18 atoms, 30 k-points, bands at 5 k-points, spin-polarised): 3.7 min on 16 vCPUs (Intel Xeon)."]}}